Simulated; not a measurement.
{"material": "amorphous SiO₂/largely crystalline HfO₂ with an oxide layer of 75% Y and 25% Ta", "family": "dipole layers between amorphous silica and largely crystalline hafnia", "design": {"dopant": "Y", "codopant": "Ta", "share": 25}, "added_cations_1e14_per_cm2": {"Ta": 1.81, "Y": 5.44}, "method": "Learned potentials made this structure. NEP89 quenched the two films, and PET-MAD relaxed them, and then, with every mass set to 25 u, melted the middle of the stack at 5000 K, held it at 3200 K for 4.5 ps, cooled it to 1400 K in 9 ps and then to 100 K, and relaxed it. r²SCAN at 500 eV (PAW, Γ point, dipole correction) then relaxed it for up to 12 steps, towards 0.12 eV/Å. Atoms tagged 0 stayed where the potentials put them, and those tagged 2 moved as one body. The undoped stacks' and crystalline oxides' values were calculated beforehand in the DFT code, with the same PAW files. A threshold shift is the vacuum step of a blank, which is the same stack with a layer of HfO₂, less this stack's.", "check_against_measurements": "This method missed its check: for six elements, differences between mean shifts were 0.32 V off, where 0.25 was allowed and predicting no change gives 0.44. That supports a large change's direction, and not its size. The other quantities are unchecked. Measured with Y alone, in other stacks: −0.14 V for 0.1 nm of its oxide, and −0.22 V for 0.7 nm (Zheng et al., IEEE Transactions on Electron Devices, 2022).", "limits": "There is no silicon channel, gate metal or fixed charge, and the layer was put at the interface by hand. The potentials have no explicit long-range electrostatics. PET-MAD's energies favour large dipoles more than r²SCAN's do, so it probably exaggerates differences between layers. The slab's free faces can set its gap. The melt's height is fixed by an assumed volume for each oxide, which the added thickness mostly repeats.", "note": "This is one small glass. Its step scatters from glass to glass by 0.6 to 1.2 V, depending on the layer, so only the mean of many is a prediction. A state's shares are as the DFT code divides it among the atoms, and another division would give other shares.", "zero_of_the_shifts": "The blank only adds HfO₂ to HfO₂, which should shift nothing, yet its vacuum step lies 0.26 ± 0.05 V from that of the stack with no layer, for an unknown cause. So the zero of these shifts is unsure by about that much, and those from the blank were mostly more negative than the measured ones. This layer's mean shift is negative from the blank and positive from the stack with no layer, so the calculation doesn't show which way it moves a threshold.", "threshold_shift_of_all_cells_V": {"mean": -0.205, "standard_error": 0.072, "cells": 128, "mean_from_the_stack_with_no_layer": 0.06}, "r2SCAN": {"vacuum_step_hafnia_less_silica_eV": -1.837, "slab_gap_eV": 4.06, "highest_filled_state_shares": {"O": 0.96, "Si": 0.02, "Hf": 0.0, "Y": 0.01, "Ta": 0.0}, "lowest_empty_state_shares": {"O": 0.4, "Si": 0.0, "Hf": 0.59, "Y": 0.0, "Ta": 0.0}, "threshold_shift_V": 0.252, "largest_force_left_eV_per_angstrom": 0.669, "dopants": {"Ta": {"effective_coordination_number": 5.17, "oxygen_bond_angstrom": 1.947, "share_of_its_oxygens_on_Si": 0.09, "share_of_its_oxygens_on_Hf": 0.45}, "Y": {"effective_coordination_number": 5.32, "oxygen_bond_angstrom": 2.289, "share_of_its_oxygens_on_Si": 0.38, "share_of_its_oxygens_on_Hf": 0.42}}, "Si_O_Si_bridges": 44, "oxygens_on_one_Si": 8, "O_O_bonds": 0}, "structure_from_the_learned_potentials": {"cell_angstrom": [10.5, 10.5, 29.0], "elements": "O O Si O O O O Si O O O Si O O O Si O Si Si O O O O O O O Si O Si Si O O O Si O O Si O Si O Si O O O O Si O O Si O Si O O O O Si O O Si O O Si Si O O Si Si O Si Si O O O Hf O Hf O Hf Hf Hf Hf Hf O O O O O Hf O O O O O O O Hf O Hf O Hf O Hf O O Hf O Hf O Hf O O O Hf O O O O Hf O O O O O Hf O Hf Hf O O O Hf O Hf O O O O Hf O Hf O O O O Y O Y O Ta Ta O O O Y Y O O O O O O O Y Y O O", "tags": "0111011001111001111101001101100101010000011001100000110001111011000011011112221212222212111212112221222111221211112221221212112112111111222221211111111111111111111111", "positions_angstrom": [[8.967, 6.445, 8.171], [9.938, 10.362, 13.439], [1.199, 3.039, 11.867], [5.051, 6.973, 9.472], [9.405, 0.626, 8.057], [8.173, 5.665, 12.349], [9.179, 4.816, 10.211], [9.169, 3.607, 6.302], [5.308, 5.463, 5.343], [7.642, 1.139, 16.186], [6.956, 9.264, 15.303], [7.616, 7.928, 14.643], [3.274, 7.742, 11.265], [7.286, 8.563, 7.934], [1.901, 3.538, 7.584], [0.02, 0.126, 11.98], [7.257, 0.224, 9.389], [2.04, 4.331, 9.008], [8.868, 10.483, 9.421], [2.81, 9.803, 9.875], [4.008, 9.13, 7.423], [3.623, 4.749, 9.189], [6.119, 5.39, 7.776], [0.86, 5.498, 8.844], [2.789, 9.522, 12.987], [7.028, 2.028, 13.775], [3.455, 10.267, 8.419], [7.646, 3.23, 11.611], [2.457, 9.181, 11.406], [6.698, 5.622, 6.224], [3.082, 10.198, 5.262], [9.412, 0.529, 10.831], [2.336, 0.606, 7.595], [7.392, 7.006, 11.852], [7.866, 4.524, 5.877], [1.029, 1.439, 11.976], [9.377, 0.523, 6.43], [7.292, 7.122, 5.868], [1.704, 3.716, 5.981], [3.676, 7.601, 5.128], [1.979, 0.696, 6.0], [0.832, 9.32, 11.409], [9.168, 7.917, 15.156], [3.804, 6.419, 7.308], [4.608, 0.813, 8.942], [3.899, 3.384, 13.644], [5.387, 9.274, 10.603], [8.884, 2.026, 5.978], [8.414, 7.812, 8.845], [9.402, 3.874, 7.887], [4.685, 5.792, 8.499], [0.396, 0.261, 5.852], [1.679, 3.488, 10.366], [2.317, 3.425, 13.037], [2.661, 4.949, 5.418], [9.754, 5.168, 8.792], [0.123, 4.007, 5.62], [10.261, 3.749, 12.242], [6.423, 2.406, 12.281], [5.022, 3.177, 12.487], [5.759, 6.917, 11.89], [7.172, 8.71, 6.3], [8.834, 4.334, 11.686], [5.965, 1.163, 11.368], [8.358, 9.813, 5.932], [4.127, 9.036, 5.807], [3.829, 6.07, 5.725], [2.122, 2.226, 5.424], [4.84, 7.755, 10.846], [5.778, 0.256, 10.039], [5.762, 9.239, 5.634], [9.451, 8.96, 9.23], [9.015, 7.379, 18.053], [7.301, 3.309, 18.441], [2.107, 4.647, 18.58], [3.848, 9.527, 22.337], [0.347, 5.646, 23.817], [2.096, 1.691, 23.441], [4.065, 8.619, 18.026], [7.344, 4.283, 22.347], [5.543, 6.014, 19.745], [2.097, 6.943, 23.445], [9.087, 5.693, 21.866], [7.349, 8.091, 23.872], [9.084, 0.443, 21.854], [0.346, 8.089, 23.868], [4.033, 9.777, 20.111], [0.346, 4.28, 22.343], [7.347, 9.816, 20.176], [0.263, 9.868, 20.105], [3.396, 4.076, 16.596], [5.599, 8.413, 22.057], [3.829, 2.113, 14.719], [2.095, 5.692, 21.862], [0.694, 9.348, 16.35], [0.278, 8.683, 18.306], [7.344, 2.838, 23.87], [7.346, 9.529, 22.338], [9.093, 3.167, 22.054], [9.059, 6.024, 19.756], [9.095, 8.413, 22.054], [0.345, 9.528, 22.339], [7.341, 0.396, 23.812], [0.218, 4.619, 20.214], [7.391, 8.564, 18.583], [8.995, 4.31, 14.61], [9.092, 1.692, 23.44], [5.594, 3.166, 22.056], [2.094, 0.604, 19.706], [5.598, 5.695, 21.864], [3.752, 1.813, 19.915], [5.793, 7.376, 18.097], [0.285, 3.403, 18.55], [5.526, 4.676, 18.214], [3.848, 0.393, 23.81], [2.098, 3.164, 22.051], [0.346, 2.836, 23.863], [9.104, 0.775, 19.717], [5.593, 0.444, 21.852], [3.847, 8.088, 23.868], [7.321, 4.577, 20.119], [2.096, 8.413, 22.053], [9.043, 9.925, 18.125], [5.598, 6.942, 23.45], [1.271, 6.464, 15.21], [3.832, 3.361, 18.554], [5.594, 1.689, 23.44], [7.176, 3.73, 16.377], [3.994, 4.55, 20.248], [0.338, 0.396, 23.81], [5.542, 0.708, 19.713], [9.11, 2.265, 18.257], [1.937, 6.164, 19.869], [5.475, 2.104, 18.053], [0.243, 7.237, 20.031], [7.283, 1.825, 19.897], [7.343, 5.646, 23.828], [9.095, 6.944, 23.45], [3.843, 2.836, 23.87], [3.846, 4.28, 22.344], [2.093, 0.441, 21.858], [3.843, 9.556, 16.205], [3.846, 5.646, 23.819], [7.343, 7.139, 20.05], [9.31, 10.167, 15.508], [1.342, 6.89, 17.861], [1.754, 2.424, 15.688], [9.087, 4.762, 18.151], [8.284, 2.68, 15.14], [2.166, 5.653, 16.629], [0.687, 4.199, 16.532], [2.19, 9.478, 18.484], [10.051, 1.885, 15.374], [5.605, 0.465, 15.886], [5.418, 5.36, 15.995], [3.667, 6.892, 16.548], [7.809, 7.397, 10.333], [3.701, 7.081, 19.535], [7.664, 8.089, 13.023], [0.425, 1.855, 19.933], [5.748, 9.933, 18.051], [4.259, 4.798, 14.306], [2.268, 8.625, 14.938], [9.398, 5.877, 15.989], [7.079, 6.533, 15.277], [2.014, 2.049, 17.914]]}, "structure_after_r2SCAN": {"cell_angstrom": [10.5, 10.5, 29.0], "elements": "O O Si O O O O Si O O O Si O O O Si O Si Si O O O O O O O Si O Si Si O O O Si O O Si O Si O Si O O O O Si O O Si O Si O O O O Si O O Si O O Si Si O O Si Si O Si Si O O O Hf O Hf O Hf Hf Hf Hf Hf O O O O O Hf O O O O O O O Hf O Hf O Hf O Hf O O Hf O Hf O Hf O O O Hf O O O O Hf O O O O O Hf O Hf Hf O O O Hf O Hf O O O O Hf O Hf O O O O Y O Y O Ta Ta O O O Y Y O O O O O O O Y Y O O", "tags": "0111011001111001111101001101100101010000011001100000110001111011000011011112221212222212111212112221222111221211112221221212112112111111222221211111111111111111111111", "positions_angstrom": [[8.967, 6.445, 8.171], [10.095, 10.53, 13.407], [1.041, 3.153, 11.782], [4.99, 6.941, 9.535], [9.405, 0.626, 8.057], [8.262, 5.99, 12.292], [9.128, 4.877, 10.198], [9.169, 3.607, 6.302], [5.308, 5.463, 5.343], [7.245, 1.605, 16.039], [6.587, 9.802, 14.798], [7.324, 8.465, 14.297], [3.225, 7.818, 11.311], [7.286, 8.563, 7.934], [1.901, 3.538, 7.584], [0.044, 0.223, 11.905], [7.25, 0.179, 9.348], [2.042, 4.353, 8.981], [8.854, 10.465, 9.404], [2.765, 9.809, 9.819], [4.008, 9.13, 7.423], [3.63, 4.727, 9.17], [6.119, 5.39, 7.776], [0.86, 5.498, 8.844], [2.874, 9.874, 12.805], [6.659, 2.355, 13.677], [3.455, 10.267, 8.419], [7.379, 3.595, 11.6], [2.466, 9.284, 11.35], [6.698, 5.622, 6.224], [3.082, 10.198, 5.262], [9.397, 0.568, 10.8], [2.336, 0.606, 7.595], [7.346, 7.223, 11.782], [7.866, 4.524, 5.877], [0.993, 1.553, 11.875], [9.377, 0.523, 6.43], [7.292, 7.122, 5.868], [1.704, 3.716, 5.981], [3.676, 7.601, 5.128], [1.979, 0.696, 6.0], [0.834, 9.376, 11.425], [8.784, 8.48, 15.018], [3.804, 6.419, 7.308], [4.608, 0.813, 8.942], [3.716, 3.56, 13.393], [5.324, 9.312, 10.596], [8.884, 2.026, 5.978], [8.414, 7.812, 8.845], [9.402, 3.874, 7.887], [4.685, 5.792, 8.499], [0.396, 0.261, 5.852], [1.622, 3.548, 10.331], [2.066, 3.639, 13.002], [2.661, 4.949, 5.418], [9.754, 5.168, 8.792], [0.123, 4.007, 5.62], [10.091, 3.78, 12.193], [6.194, 2.605, 12.114], [4.632, 3.089, 12.119], [5.73, 7.051, 11.968], [7.172, 8.71, 6.3], [8.713, 4.536, 11.698], [6.08, 1.234, 11.274], [8.358, 9.813, 5.932], [4.127, 9.036, 5.807], [3.829, 6.07, 5.725], [2.122, 2.226, 5.424], [4.783, 7.792, 10.868], [5.782, 0.264, 10.011], [5.762, 9.239, 5.634], [9.456, 8.946, 9.271], [8.681, 8.231, 17.805], [6.939, 4.159, 18.141], [1.742, 5.44, 18.169], [3.492, 10.45, 21.978], [-0.009, 6.569, 23.458], [1.74, 2.614, 23.081], [3.705, 9.575, 17.901], [6.988, 5.206, 21.988], [5.204, 6.885, 19.354], [1.741, 7.866, 23.086], [8.731, 6.616, 21.506], [6.993, 9.014, 23.512], [8.728, 1.366, 21.494], [-0.01, 9.012, 23.508], [3.698, 10.671, 19.758], [-0.01, 5.203, 21.983], [6.994, 10.703, 19.818], [-0.094, 10.742, 19.802], [3.003, 4.736, 16.172], [5.243, 9.336, 21.697], [3.623, 2.44, 14.605], [1.739, 6.615, 21.502], [0.356, 10.011, 16.118], [-0.038, 9.48, 18.047], [6.988, 3.761, 23.51], [6.99, 10.452, 21.978], [8.737, 4.09, 21.694], [8.724, 6.889, 19.389], [8.74, 9.336, 21.694], [-0.011, 10.451, 21.979], [6.985, 1.319, 23.452], [-0.117, 5.48, 19.846], [7.041, 9.412, 18.254], [8.701, 4.624, 14.28], [8.736, 2.616, 23.08], [5.239, 4.09, 21.696], [1.719, 1.521, 19.372], [5.242, 6.618, 21.504], [3.394, 2.703, 19.604], [5.397, 8.272, 17.773], [-0.084, 4.228, 18.2], [5.154, 5.55, 17.816], [3.492, 1.316, 23.451], [1.742, 4.087, 21.691], [-0.009, 3.759, 23.503], [8.752, 1.616, 19.35], [5.238, 1.367, 21.492], [3.491, 9.011, 23.508], [6.966, 5.479, 19.76], [1.741, 9.336, 21.694], [8.74, 10.732, 17.81], [5.242, 7.865, 23.09], [0.718, 7.087, 14.92], [3.483, 4.185, 18.191], [5.238, 2.612, 23.081], [6.862, 4.367, 16.083], [3.589, 5.457, 19.862], [-0.018, 1.319, 23.45], [5.214, 1.615, 19.377], [8.74, 3.09, 17.862], [1.651, 6.952, 19.481], [5.16, 3.014, 17.824], [-0.036, 8.05, 19.669], [6.973, 2.71, 19.6], [6.987, 6.569, 23.468], [8.739, 7.867, 23.09], [3.487, 3.759, 23.51], [3.49, 5.203, 21.985], [1.737, 1.364, 21.498], [3.449, 10.133, 15.986], [3.49, 6.569, 23.46], [6.981, 8.013, 19.711], [9.005, 10.683, 15.28], [1.252, 7.776, 17.519], [1.396, 3.048, 15.408], [8.756, 5.597, 17.788], [7.903, 3.113, 15.015], [1.795, 6.371, 16.259], [0.315, 4.832, 16.172], [1.816, 10.399, 18.203], [9.698, 2.34, 15.151], [5.224, 0.926, 15.388], [5.028, 5.924, 15.493], [3.297, 7.362, 15.71], [7.661, 7.432, 10.225], [3.382, 7.966, 19.265], [7.674, 8.535, 12.693], [0.031, 2.73, 19.6], [5.374, 10.815, 17.737], [4.275, 4.99, 13.808], [1.858, 9.209, 14.637], [9.027, 6.337, 15.523], [6.753, 7.039, 14.812], [1.665, 2.831, 17.63]]}, "run_times": ["melt and quench of 2 cells with the learned potential PET-MAD, 64 runs (166 atoms): 3,038 to 5,411 s each on 4 vCPUs (AMD EPYC).", "r²SCAN relaxation, 128 runs (166 atoms): 117 to 782 s each on 16 vCPUs (AMD EPYC, Intel Xeon).", "HSE06 single point, 4 runs (166 atoms): 373 to 841 s each on 16 vCPUs (AMD EPYC, Intel Xeon)."]}